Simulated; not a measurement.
{"subject": "A step of wet etching: the Ge–Ge bond of Ge(OH)₃–GeH₃, attacked in water by HF₂⁻ with NH₄⁺, with 3 further water molecules", "context": "The cluster is a free molecule that stands for one site of germanium, with no lattice to hold it. The etchant is met in buffered HF. Clusters and etchants are crossed systematically, so this needn't be a workable etch, and one step's rate isn't a film's etch rate.", "cluster_smiles": "[OH][Ge:1]([OH])([OH])[GeH3:2]", "etchant_smiles": "[F-:3].F.[NH4+]", "numbered_atoms": "1 is the centre, 2 leaves it, and 3 or an atom like it attacks. Protons on N, O, S and halogens are free to move, so the names are of the starting forms.", "total_charge": 0, "method": {"search": "A learned potential (OrbMol-v2), with a correction for the solvent that we fitted to DFT, searched at random for the complexes, intermediates and saddles, with protons passing directly or by way of the other molecules. It kept only paths on which the named etchant breaks the named bond, though a water may bind the centre too, and which leave the cluster's other bonds whole. So an attack by another of the molecules, on another bond or on a capping group may be faster. Most of that search ran on a quicker network that we taught to copy the potential, which then refined the lowest. All structures are closed shells, so no path by way of radicals, or of the solid's own electrons and holes, was searched.", "structures_and_vibrations": "B3LYP-D4 in PySCF, in a C-PCM continuum of water with SMD's radii (but at least 2 Å for metals), then converged the lowest candidates, followed each saddle downhill to both its ends by relaxations in short steps, and gave the vibrations, by differences of its forces. Its basis is def2-SVP on H to F, and def2-TZVP on heavier atoms without the main groups' f functions, with diffuse functions on N, chalcogens and halogens. Every structure, vibration and energy here is from DFT or beyond. ", "energies": "Final energies are single points by PySCF, in the def2-TZVPD basis with density fitting, in SMD's continuum of water at 25 °C, with SMD18's radii for Br and I and at least 2 Å for each metal. Elements past Kr have def2's scalar-relativistic core potentials, and there is no other relativity, no spin–orbit coupling and no counterpoise correction. The second continuum is C-PCM, with 1.2 times the van der Waals radii (1.32 Å for H, and at least 2.4 Å for metals) and no surface tensions. The values in a vacuum are on the same structures. There most ions with two or more negative charges don't bind their last electrons, which only the basis holds in. CCSD(T) is a composite estimate of its basis limit in a vacuum, with ωB97M-V's solvation energy added: Hartree–Fock in quadruple zeta, MP2's correlation extrapolated from triple and quadruple zeta (both by PySCF), and Psi4's DLPNO-CCSD(T) less its local MP2 in triple zeta, with its normal cut-offs, but for a tight one on pairs and looser ones on triples. The bases are jun-cc-pV(n+d)Z for H, B to F and Al to Cl, cc-pwCVnZ for the d block, and aug-cc-pwCVnZ less its highest diffuse shell for the heavier p block, with core potentials from Cu on. The d block's outer cores and the heavier p block's d shells are correlated, and other cores are frozen. On 14 small reactions of ours, the local approximation was 0.014 eV (0.6% of their mean size) from canonical CCSD(T) on average, and at most 0.04 eV (3%), and bound every complex a little too weakly.", "charges_and_bond_orders": "Charges, Wiberg's bond orders (both in intrinsic atomic orbitals) and frontier levels are ωB97M-V's in SMD. Atoms are numbered by their lines in that point's own structure, and angles are in degrees.", "free_energies": "A free energy adds to each method's energy the zero-point and thermal terms of a rigid rotor and harmonic oscillator, with Grimme's free-rotor entropy for soft modes, at 1 mol/L. Each state is the lowest arrangement that was found for it, with no symmetry number or entropy of conformers, so values are for one bond. Changes of conformer and of hydrogen bonds, the moves of protons away from an intermediate's centre or within the reactants' and products' complexes, and a metal's uptake of water are all taken to be fast.", "barriers_and_rates": "The barrier is the largest rise in free energy along the path, from the separate reactants, their complex, or any intermediate that is reached before that rise's top. B3LYP-D4, with estimated thermal terms, judges which minima off the path are so reached. But where such a minimum seemed deep enough to raise the barrier, and its way in lay within about 30 kJ/mol of that top, ωB97M-V at 25 °C settles it for all methods. Every method's barrier is along the path that is lowest by ωB97M-V, which needn't be its own lowest. Rates are Eyring's, with no tunnelling or recrossing. The continuum is that of pure water at 25 °C at every temperature, which is a rough stand-in for a hot or concentrated bath, and its own entropy is counted in the energy. Bringing molecules together costs a gas's entropy here, so a barrier from the separate reactants probably grows too fast with temperature, by roughly 15 kJ/mol in 100 K, and these rates give no reliable activation energy."}, "known_errors": "These calculations missed their check against measurements, in every method. On 31 measured rates of molecules in water, ωB97M-V's barriers are 13 kJ/mol (17%) off on average, which is over a hundredfold in rate. It orders 49 of 53 clearly different pairs of molecules' rates rightly, but its differences are about as far off as the measured ones are large. Against 19 etch rates of Si, Ge and their compounds, each taken as one site's barrier, it's 27 kJ/mol (30%) off, and orders only 16 of 21 clear pairs rightly, so it doesn't predict selectivities. Its 22 activation energies are 30 kJ/mol (51%) too low on average. No molecule tested an oxidation, fluoride's attack on Si, or any bond of Si or Ge but Si–O, and nothing tested HfO₂, ZrO₂, a low-k film or any III–V compound but AlN. For bonds of Ge, ωB97M-V rightly makes SiGe slower than Si in TMAH, but with a barrier 40 kJ/mol (46%) too high. That of Ge in H₂O₂ is 57 (83%) too high, which wrongly makes it slower than Si there, though it really etches far faster. In our own tests, three new searches in place of the one, with an earlier and less thorough way of following them up, moved 102 barriers by 4 kJ/mol (6%) on average, 13 of them by over 10, and by at most 26. Converging and vibrating the structures again in a triple-zeta basis on every atom moved 21 smaller cases' barriers by 1.2 kJ/mol (1.4%) on average, and by at most 4. The forces leave out the grid's response. Adding it, on a finer grid, moved 34 structures' free energies by 0.3 kJ/mol on average (0.4% of a typical barrier), and by at most 3.", "separate_reactants": {"about": "The zero of every level is the cluster alone at 1 mol/L, and the etchant together with its waters at 1 mol/L, each in the continuum. That leaves out the coming together of HF₂⁻ and NH₄⁺ from a dilute bath, whose free energy is +11 kJ/mol by ωB97M-V at 1 mol/L, from three waters round each.", "cluster": {"centre": "Ge2", "centre's_charge": 1.37, "centre's_neighbours": [{"atoms": "Ge2–Ge5", "group": "GeH₃, which leaves", "length_ang": 2.442, "bond_order": 0.9, "charge": 0.26}, {"atoms": "Ge2–O1", "group": "OH", "length_ang": 1.804, "bond_order": 0.75, "charge": -0.89, "hydrogen_bonds_accepted": 0, "angle_from_the_leaving_atom": 117}, {"atoms": "Ge2–O3", "group": "OH", "length_ang": 1.799, "bond_order": 0.76, "charge": -0.88, "hydrogen_bonds_accepted": 0, "angle_from_the_leaving_atom": 117}, {"atoms": "Ge2–O4", "group": "OH", "length_ang": 1.813, "bond_order": 0.73, "charge": -0.89, "hydrogen_bonds_accepted": 0, "angle_from_the_leaving_atom": 114}], "highest_filled_eV": -9.989, "lowest_empty_eV": 0.733}, "etchant_with_its_waters": {"molecules": "HF₂⁻ + NH₄⁺ + 3 H₂O", "highest_filled_eV": -11.541}}, "mechanism": "associative: the centre takes a new group, and the bond breaks afterwards", "lowest_path_found": [{"point": "the reactants' complex", "molecules": "Ge₂H₆O₃ + 2 F⁻ + NH₄⁺ + H₃O⁺ + 2 H₂O", "free_energy_at_25_C_kJ_per_mol": {"PBE0-D3(BJ)": 22.9, "r²SCAN-D4": 16.2, "LC-ωPBE-D3(BJ)": 31.5, "ωB97M-V in C-PCM": 32.4}, "energy_without_thermal_terms_by_ωB97M-V_kJ_per_mol": -45.1, "centre": "Ge2", "centre's_charge": 1.34, "centre's_neighbours": [{"atoms": "Ge2–Ge5", "group": "GeH₃, which leaves", "length_ang": 2.435, "bond_order": 0.91, "charge": 0.28}, {"atoms": "Ge2–O1", "group": "OH", "length_ang": 1.802, "bond_order": 0.75, "charge": -0.86, "hydrogen_bonds_accepted": 1, "angle_from_the_leaving_atom": 117}, {"atoms": "Ge2–O3", "group": "OH", "length_ang": 1.802, "bond_order": 0.76, "charge": -0.88, "hydrogen_bonds_accepted": 0, "angle_from_the_leaving_atom": 118}, {"atoms": "Ge2–O4", "group": "OH", "length_ang": 1.816, "bond_order": 0.73, "charge": -0.85, "hydrogen_bonds_accepted": 1, "angle_from_the_leaving_atom": 109}]}, {"point": "saddle 1", "what": "Between the two ends of its descents, Ge2–F6 forms and H18 moves from F7 to O10.", "unstable_mode_per_cm": "71i", "that_mode_mostly_changes": ["Ge2–F6"], "free_energy_at_25_C_kJ_per_mol": {"ωB97M-V": 50.7, "PBE0-D3(BJ)": 47.0, "r²SCAN-D4": 43.6, "LC-ωPBE-D3(BJ)": 48.5, "ωB97M-V in C-PCM": 47.2}, "energy_without_thermal_terms_by_ωB97M-V_kJ_per_mol": -13.7, "centre": "Ge2", "centre's_charge": 1.35, "centre's_neighbours": [{"atoms": "Ge2–Ge5", "group": "GeH₃, which leaves", "length_ang": 2.429, "bond_order": 0.91, "charge": 0.27}, {"atoms": "Ge2–O1", "group": "OH", "length_ang": 1.827, "bond_order": 0.71, "charge": -0.85, "hydrogen_bonds_accepted": 1, "angle_from_the_leaving_atom": 108}, {"atoms": "Ge2–O3", "group": "OH", "length_ang": 1.818, "bond_order": 0.7, "charge": -0.86, "hydrogen_bonds_accepted": 1, "angle_from_the_leaving_atom": 118}, {"atoms": "Ge2–O4", "group": "OH", "length_ang": 1.811, "bond_order": 0.74, "charge": -0.88, "hydrogen_bonds_accepted": 0, "angle_from_the_leaving_atom": 118}, {"atoms": "Ge2–F6", "group": "F", "length_ang": 2.655, "bond_order": 0.09, "charge": -0.73, "hydrogen_bonds_accepted": 2, "angle_from_the_leaving_atom": 79}], "other_changing_bonds": [{"atoms": "F7–H18", "length_ang": 1.076, "bond_order": 0.47}, {"atoms": "O10–H18", "length_ang": 1.293, "bond_order": 0.35}]}, {"point": "intermediate 1", "what": "an adduct", "molecules": "Ge₂H₆O₃F⁻ + HF + NH₄⁺ + 3 H₂O", "free_energy_at_25_C_kJ_per_mol": {"ωB97M-V": 32.7, "PBE0-D3(BJ)": 31.1, "r²SCAN-D4": 23.6, "LC-ωPBE-D3(BJ)": 32.9, "ωB97M-V in C-PCM": 23.9}, "energy_without_thermal_terms_by_ωB97M-V_kJ_per_mol": -32.4, "centre": "Ge2", "centre's_charge": 1.36, "centre's_neighbours": [{"atoms": "Ge2–Ge5", "group": "GeH₃, which leaves", "length_ang": 2.432, "bond_order": 0.9, "charge": 0.24}, {"atoms": "Ge2–O1", "group": "OH", "length_ang": 1.887, "bond_order": 0.59, "charge": -0.88, "hydrogen_bonds_accepted": 1, "angle_from_the_leaving_atom": 98}, {"atoms": "Ge2–O3", "group": "OH", "length_ang": 1.84, "bond_order": 0.67, "charge": -0.85, "hydrogen_bonds_accepted": 1, "angle_from_the_leaving_atom": 121}, {"atoms": "Ge2–O4", "group": "OH", "length_ang": 1.818, "bond_order": 0.73, "charge": -0.89, "hydrogen_bonds_accepted": 0, "angle_from_the_leaving_atom": 125}, {"atoms": "Ge2–F6", "group": "F", "length_ang": 2.05, "bond_order": 0.32, "charge": -0.66, "hydrogen_bonds_accepted": 1, "angle_from_the_leaving_atom": 87}]}, {"point": "saddle 2", "what": "Between the two ends of its descents, Ge2–Ge5 breaks.", "unstable_mode_per_cm": "65i", "that_mode_mostly_changes": ["Ge2–Ge5"], "free_energy_at_25_C_kJ_per_mol": {"ωB97M-V": 146.3, "PBE0-D3(BJ)": 144.3, "r²SCAN-D4": 139.7, "LC-ωPBE-D3(BJ)": 163.0, "ωB97M-V in C-PCM": 137.3}, "energy_without_thermal_terms_by_ωB97M-V_kJ_per_mol": 84.7, "centre": "Ge2", "centre's_charge": 1.82, "centre's_neighbours": [{"atoms": "Ge2–Ge5", "group": "GeH₃, which leaves", "length_ang": 3.605, "bond_order": 0.08, "charge": -0.39}, {"atoms": "Ge2–O1", "group": "OH", "length_ang": 1.778, "bond_order": 0.76, "charge": -0.84, "hydrogen_bonds_accepted": 1, "angle_from_the_leaving_atom": 67}, {"atoms": "Ge2–O3", "group": "OH", "length_ang": 1.766, "bond_order": 0.78, "charge": -0.86, "hydrogen_bonds_accepted": 1, "angle_from_the_leaving_atom": 83}, {"atoms": "Ge2–O4", "group": "OH", "length_ang": 1.767, "bond_order": 0.8, "charge": -0.85, "hydrogen_bonds_accepted": 0, "angle_from_the_leaving_atom": 81}, {"atoms": "Ge2–F6", "group": "F", "length_ang": 1.763, "bond_order": 0.63, "charge": -0.58, "hydrogen_bonds_accepted": 0, "angle_from_the_leaving_atom": 169}]}, {"point": "intermediate 2", "what": "an intermediate with the bond broken and a new group on the centre", "molecules": "GeH₃O₃F + GeH₃⁻ + HF + NH₄⁺ + 3 H₂O", "free_energy_at_25_C_kJ_per_mol": {"ωB97M-V": 140.4, "PBE0-D3(BJ)": 135.3, "r²SCAN-D4": 129.9, "LC-ωPBE-D3(BJ)": 154.7, "ωB97M-V in C-PCM": 133.5}, "energy_without_thermal_terms_by_ωB97M-V_kJ_per_mol": 78.8, "centre": "Ge2", "centre's_charge": 1.84, "centre's_neighbours": [{"atoms": "Ge2–Ge5", "group": "GeH₃, which leaves", "length_ang": 4.192, "bond_order": 0, "charge": -0.37}, {"atoms": "Ge2–O1", "group": "OH", "length_ang": 1.773, "bond_order": 0.78, "charge": -0.84, "hydrogen_bonds_accepted": 1, "angle_from_the_leaving_atom": 152}, {"atoms": "Ge2–O3", "group": "OH", "length_ang": 1.756, "bond_order": 0.82, "charge": -0.88, "hydrogen_bonds_accepted": 0, "angle_from_the_leaving_atom": 84}, {"atoms": "Ge2–O4", "group": "OH", "length_ang": 1.76, "bond_order": 0.8, "charge": -0.83, "hydrogen_bonds_accepted": 1, "angle_from_the_leaving_atom": 48}, {"atoms": "Ge2–F6", "group": "F", "length_ang": 1.761, "bond_order": 0.63, "charge": -0.57, "hydrogen_bonds_accepted": 0, "angle_from_the_leaving_atom": 85}], "imaginary_modes_counted_as_real_per_cm": ["17i"]}, {"point": "saddle 3", "what": "Between the two ends of its descents, H19 moves from O4 to Ge5.", "unstable_mode_per_cm": "1018i", "that_mode_mostly_changes": ["O4–H19", "Ge5–H19"], "free_energy_at_25_C_kJ_per_mol": {"ωB97M-V": 148.1, "PBE0-D3(BJ)": 140.8, "r²SCAN-D4": 128.6, "LC-ωPBE-D3(BJ)": 158.7, "ωB97M-V in C-PCM": 139.4}, "energy_without_thermal_terms_by_ωB97M-V_kJ_per_mol": 98.2, "centre": "Ge2", "centre's_charge": 1.81, "centre's_neighbours": [{"atoms": "Ge2–Ge5", "group": "GeH₃, which leaves", "length_ang": 4.265, "bond_order": 0, "charge": -0.17}, {"atoms": "Ge2–O1", "group": "OH", "length_ang": 1.783, "bond_order": 0.76, "charge": -0.85, "hydrogen_bonds_accepted": 1, "angle_from_the_leaving_atom": 135}, {"atoms": "Ge2–O3", "group": "OH", "length_ang": 1.766, "bond_order": 0.8, "charge": -0.89, "hydrogen_bonds_accepted": 0, "angle_from_the_leaving_atom": 111}, {"atoms": "Ge2–O4", "group": "OH", "length_ang": 1.742, "bond_order": 0.86, "charge": -0.88, "hydrogen_bonds_accepted": 2, "angle_from_the_leaving_atom": 38}, {"atoms": "Ge2–F6", "group": "F", "length_ang": 1.766, "bond_order": 0.62, "charge": -0.58, "hydrogen_bonds_accepted": 0, "angle_from_the_leaving_atom": 75}], "other_changing_bonds": [{"atoms": "O4–H19", "length_ang": 1.194, "bond_order": 0.42}, {"atoms": "Ge5–H19", "length_ang": 1.892, "bond_order": 0.49}], "other_imaginary_modes_counted_as_real_per_cm": ["34i"]}, {"point": "the products' complex", "molecules": "GeH₃O₃F₂⁻ + GeH₄ + NH₄⁺ + 3 H₂O", "free_energy_at_25_C_kJ_per_mol": {"ωB97M-V": -11.7, "PBE0-D3(BJ)": 5.8, "r²SCAN-D4": -11.0, "LC-ωPBE-D3(BJ)": -5.8, "ωB97M-V in C-PCM": -16.3}, "energy_without_thermal_terms_by_ωB97M-V_kJ_per_mol": -71.8, "centre": "Ge2", "centre's_charge": 1.8, "centre's_neighbours": [{"atoms": "Ge2–Ge5", "group": "GeH₄, which leaves", "length_ang": 5.385, "bond_order": 0, "charge": 0.39}, {"atoms": "Ge2–O1", "group": "OH", "length_ang": 1.805, "bond_order": 0.7, "charge": -0.84, "hydrogen_bonds_accepted": 1}, {"atoms": "Ge2–O3", "group": "OH", "length_ang": 1.793, "bond_order": 0.74, "charge": -0.88, "hydrogen_bonds_accepted": 0}, {"atoms": "Ge2–O4", "group": "OH", "length_ang": 1.804, "bond_order": 0.7, "charge": -0.85, "hydrogen_bonds_accepted": 1}, {"atoms": "Ge2–F6", "group": "F", "length_ang": 1.826, "bond_order": 0.51, "charge": -0.64, "hydrogen_bonds_accepted": 0}, {"atoms": "Ge2–F7", "group": "F", "length_ang": 1.902, "bond_order": 0.43, "charge": -0.62, "hydrogen_bonds_accepted": 1}], "imaginary_modes_counted_as_real_per_cm": ["8i"]}], "barrier": {"at_25_C_kJ_per_mol": {"ωB97M-V": 148.1, "PBE0-D3(BJ)": 144.3, "r²SCAN-D4": 139.7, "LC-ωPBE-D3(BJ)": 163.0, "ωB97M-V in C-PCM": 139.4}, "range_over_the_methods_kJ_per_mol": 23.6, "that_range_as_percent_of_ωB97M-V's_barrier": 16, "by_ωB97M-V_it_runs": "from the separate reactants to saddle 3", "its_parts_by_ωB97M-V_kJ_per_mol": {"energy_in_a_vacuum": 73.1, "the_continuum": 25.1, "zero_point_energy": -4.3, "thermal_enthalpy": -2.0, "minus_T_times_entropy": 56.3}, "the_same_rise_by_the_structures'_B3LYP-D4_kJ_per_mol": 152.3}, "rates": [{"celsius": 25, "barrier_by_ωB97M-V_kJ_per_mol": 148.1, "log10_of_the_rate_per_second_with_1_mol_per_L_of_etchant_with_its_parts_together": {"ωB97M-V": -13.2, "PBE0-D3(BJ)": -12.5, "r²SCAN-D4": -11.7, "LC-ωPBE-D3(BJ)": -15.8, "ωB97M-V in C-PCM": -11.6}}, {"celsius": 80, "barrier_by_ωB97M-V_kJ_per_mol": 158.8, "log10_of_the_rate_per_second_with_1_mol_per_L_of_etchant_with_its_parts_together": {"ωB97M-V": -10.6, "PBE0-D3(BJ)": -10.1, "r²SCAN-D4": -9.4, "LC-ωPBE-D3(BJ)": -12.8, "ωB97M-V in C-PCM": -9.3}}], "another_path": {"mechanism": "direct: no adduct of the new group was found to lie on the path", "points": ["the reactants' complex", {"point": "saddle 4", "what": "Between the two ends of its descents, Ge2–F6 forms, Ge2–Ge5 breaks and H25 moves from F6 to O10.", "unstable_mode_per_cm": "122i", "that_mode_mostly_changes": ["Ge2–Ge5"], "free_energy_at_25_C_kJ_per_mol": {"ωB97M-V": 151.0, "PBE0-D3(BJ)": 146.2, "r²SCAN-D4": 137.5, "LC-ωPBE-D3(BJ)": 166.2, "ωB97M-V in C-PCM": 147.1}, "energy_without_thermal_terms_by_ωB97M-V_kJ_per_mol": 89.9, "centre": "Ge2", "centre's_charge": 1.77, "centre's_neighbours": [{"atoms": "Ge2–Ge5", "group": "GeH₃, which leaves", "length_ang": 3.375, "bond_order": 0.16, "charge": -0.34}, {"atoms": "Ge2–O1", "group": "OH", "length_ang": 1.757, "bond_order": 0.83, "charge": -0.89, "hydrogen_bonds_accepted": 0, "angle_from_the_leaving_atom": 180}, {"atoms": "Ge2–O3", "group": "OH", "length_ang": 1.782, "bond_order": 0.75, "charge": -0.82, "hydrogen_bonds_accepted": 1, "angle_from_the_leaving_atom": 75}, {"atoms": "Ge2–O4", "group": "OH", "length_ang": 1.768, "bond_order": 0.81, "charge": -0.85, "hydrogen_bonds_accepted": 0, "angle_from_the_leaving_atom": 77}, {"atoms": "Ge2–F6", "group": "F", "length_ang": 1.795, "bond_order": 0.56, "charge": -0.55, "hydrogen_bonds_accepted": 1, "angle_from_the_leaving_atom": 77}]}, "intermediate 2", "saddle 3", "the products' complex"], "barrier_at_25_C_kJ_per_mol": {"ωB97M-V": 151.0, "PBE0-D3(BJ)": 146.2, "r²SCAN-D4": 137.5, "LC-ωPBE-D3(BJ)": 166.2, "ωB97M-V in C-PCM": 147.1}}, "other_minima": [{"point": "intermediate 3", "what": "an adduct", "molecules": "Ge₂H₇O₃F + F⁻ + NH₄⁺ + 3 H₂O", "free_energy_at_25_C_kJ_per_mol": {"ωB97M-V": 25.5, "PBE0-D3(BJ)": 28.3, "r²SCAN-D4": 20.1, "LC-ωPBE-D3(BJ)": 28.6, "ωB97M-V in C-PCM": 22.3}, "energy_without_thermal_terms_by_ωB97M-V_kJ_per_mol": -48.8, "centre": "Ge2", "centre's_charge": 1.37, "centre's_neighbours": [{"atoms": "Ge2–Ge5", "group": "GeH₃, which leaves", "length_ang": 2.437, "bond_order": 0.91, "charge": 0.27}, {"atoms": "Ge2–O1", "group": "OH₂", "length_ang": 2.061, "bond_order": 0.39, "charge": -0.73, "hydrogen_bonds_accepted": 0, "angle_from_the_leaving_atom": 93}, {"atoms": "Ge2–O3", "group": "OH", "length_ang": 1.835, "bond_order": 0.67, "charge": -0.82, "hydrogen_bonds_accepted": 2, "angle_from_the_leaving_atom": 121}, {"atoms": "Ge2–O4", "group": "OH", "length_ang": 1.815, "bond_order": 0.73, "charge": -0.84, "hydrogen_bonds_accepted": 1, "angle_from_the_leaving_atom": 126}, {"atoms": "Ge2–F6", "group": "F", "length_ang": 1.898, "bond_order": 0.46, "charge": -0.66, "hydrogen_bonds_accepted": 0, "angle_from_the_leaving_atom": 94}]}], "net_reaction": {"about": "That bond's reaction with the neutral reagent, between separate molecules in the continuum with no explicit water, each at 1 mol/L but for water, which is pure. Against eight measured equilibria, ωB97M-V's net reactions are 28 kJ/mol (109%) too favourable for the four in which HF replaces a borate's OH, and 6 (47%) off on average for the rest. Against the NBS tables (Wagman et al., J. Phys. Chem. Ref. Data 11, Suppl. 2, 1982), ωB97M-V in SMD hydrates a lone HF 14 kJ/mol (43%) too weakly, and a water 4 kJ/mol (16%) too strongly, which by itself makes the side with HF too high.", "smiles": "F + [OH][Ge]([OH])([OH])[GeH3] >> [GeH4] + [OH][Ge]([OH])([OH])[F]", "free_energy_at_25_C_kJ_per_mol": {"ωB97M-V": -31.4, "PBE0-D3(BJ)": -20.1, "r²SCAN-D4": -33.6, "LC-ωPBE-D3(BJ)": -30.4, "CCSD(T)": -25.2, "ωB97M-V in C-PCM": -37.9}, "energy_without_thermal_terms_by_ωB97M-V_kJ_per_mol": -22.8}, "other_saddles_or_held_points": {"about": "These are the structures' own B3LYP-D4 energies, with no thermal terms, above the reactants' complex. None is on the paths above.", "list": [{"between": ["the reactants' complex", "intermediate 3"], "is_a_saddle": true, "energy_kJ_per_mol": 39.6, "changing_bonds_ang": ["Ge–F 2.37", "O–H 1.35", "F–H 1.04"]}, {"between": ["intermediate 3", "a side reaction's product"], "is_a_saddle": true, "energy_kJ_per_mol": 67.1, "changing_bonds_ang": ["Ge–O 2.19", "Ge–F 2.81"]}, {"between": ["the reactants' complex", "an adduct"], "is_a_saddle": true, "energy_kJ_per_mol": 96.6, "changing_bonds_ang": ["Ge–F 2.28", "Ge–F 1.92", "F–H 1.27", "O–H 1.11"]}, {"between": ["an intermediate with the bond broken and a new group on the centre", "an intermediate with the bond broken and a new group on the centre"], "is_a_saddle": true, "energy_kJ_per_mol": 137.3, "changing_bonds_ang": ["O–H 1.15", "O–H 1.28"]}, {"between": ["the products' complex", "an intermediate with the bond broken and a new group on the centre"], "is_a_saddle": true, "energy_kJ_per_mol": 141.1, "changing_bonds_ang": ["Ge–H 1.94", "O–H 1.16"]}, {"between": ["an intermediate with the bond broken and a new group on the centre", "an adduct"], "is_a_saddle": true, "energy_kJ_per_mol": 155.2, "changing_bonds_ang": ["Ge–Ge 3.43"]}, {"between": ["an intermediate with the bond broken and a new group on the centre", "an adduct"], "is_a_saddle": true, "energy_kJ_per_mol": 172.7, "changing_bonds_ang": ["Ge–Ge 3.52"]}, {"between": ["intermediate 3", "intermediate 2"], "is_a_saddle": true, "energy_kJ_per_mol": 176.1, "changing_bonds_ang": ["Ge–Ge 3.46", "O–H 1.45", "F–H 1.00"]}]}, "starts_in_the_search": 7595, "series": ["Ge–GeH₃, with OH or GeH₃ on the centre, in which what changes is the number of GeH₃ groups on the centre", "Ge–GeH₃, with H or OH on the centre, in which what changes is the number of OH groups on the centre", "Ge–GeH₃, with OH or F on the centre, in which what changes is the number of F groups on the centre", "M(OH)₃–M′H₃, in which what changes is the elements M and M′", "Ge(OH)₃–GeH₃ with each etchant"], "structures_ang": {"the separate cluster": ["O -0.567 -2.142 0.263", "Ge 0.351 -0.594 0.139", "O 1.337 -0.820 1.627", "O 1.568 -0.811 -1.187", "Ge -0.968 1.454 -0.036", "H -1.269 -2.207 -0.403", "H 1.903 -0.053 1.808", "H 1.298 -0.361 -2.004", "H -2.002 1.441 1.099", "H -1.651 1.455 -1.410", "H -0.002 2.638 0.104"], "the reactants' complex": ["O -1.001 -0.045 1.303", "Ge -0.238 1.587 1.289", "O -1.731 2.544 0.964", "O 0.803 1.674 -0.195", "Ge 1.105 2.177 3.233", "F 1.397 -1.190 -2.607", "F 0.821 -1.931 1.052", "N -0.426 -2.692 -1.250", "O -2.375 -0.603 -0.977", "O 2.206 -0.557 -0.418", "O -0.431 0.786 -2.446", "H -0.321 -0.774 1.278", "H -1.582 3.498 1.052", "H 0.296 1.454 -1.028", "H 0.218 2.039 4.478", "H 1.592 3.622 3.056", "H 2.286 1.197 3.283", "H 1.667 -1.171 0.244", "H 0.000 -2.597 -0.299", "H -1.309 -2.149 -1.262", "H -0.602 -3.674 -1.480", "H 0.241 -2.258 -1.928", "H -2.002 -0.363 -0.090", "H -3.334 -0.480 -0.915", "H 1.797 0.355 -0.293", "H 1.906 -0.848 -1.400", "H 0.221 0.061 -2.605", "H -1.205 0.337 -2.040"], "saddle 1": ["O 2.238 1.822 0.028", "Ge 1.464 0.474 0.987", "O -0.060 1.284 1.558", "O 2.532 0.322 2.442", "Ge 1.259 -1.465 -0.462", "F -0.044 -1.130 2.472", "F -3.449 -0.306 0.066", "N -2.059 -2.317 1.449", "O -0.739 0.855 -2.714", "O -1.924 1.447 -0.392", "O 1.721 1.997 -2.629", "H 2.230 2.674 0.495", "H -0.448 0.576 2.122", "H 3.350 0.830 2.315", "H 2.098 -1.219 -1.726", "H 1.776 -2.691 0.303", "H -0.223 -1.625 -0.824", "H -2.757 0.490 -0.145", "H -2.648 -2.740 2.172", "H -1.753 -3.052 0.805", "H -1.195 -1.834 1.898", "H -2.614 -1.615 0.922", "H -0.611 -0.106 -2.731", "H 0.179 1.236 -2.721", "H -1.458 1.239 -1.252", "H -1.222 1.430 0.315", "H 2.405 1.483 -3.084", "H 1.953 1.942 -1.668"], "intermediate 1": ["O -1.733 -0.753 -1.799", "Ge -1.740 -0.160 -0.007", "O -1.126 1.509 -0.478", "O -3.555 -0.226 0.085", "Ge -0.238 -1.830 0.925", "F -1.861 0.630 1.880", "F 2.500 -0.252 -1.810", "N 0.512 -1.782 -2.925", "O 0.158 1.421 3.345", "O 1.544 1.614 -0.740", "O 2.357 1.711 1.792", "H -2.243 -0.174 -2.387", "H -1.220 2.094 0.291", "H -3.826 0.079 0.966", "H 1.027 -1.116 1.428", "H -0.938 -2.524 2.107", "H 0.147 -2.879 -0.134", "H 2.042 0.612 -1.302", "H 0.601 -2.769 -2.664", "H -0.385 -1.385 -2.519", "H 1.321 -1.246 -2.541", "H 0.502 -1.708 -3.947", "H -0.620 1.136 2.796", "H -0.111 2.256 3.755", "H 0.547 1.548 -0.696", "H 1.855 1.644 0.213", "H 2.923 0.950 1.994", "H 1.559 1.600 2.374"], "saddle 2": ["O -1.124 -1.761 0.678", "Ge -0.398 -1.811 -0.944", "O 0.265 -0.291 -1.551", "O -1.321 -2.675 -2.179", "Ge -3.442 0.114 -0.796", "F 0.991 -2.870 -0.708", "F 2.429 2.741 -0.399", "N -0.294 1.919 0.248", "O 2.751 0.330 -0.671", "O 2.776 -0.661 1.763", "O 0.192 0.023 2.319", "H -1.978 -1.262 0.521", "H -0.288 1.226 -0.524", "H -2.231 -2.331 -2.234", "H -3.331 1.628 -0.303", "H -3.550 0.466 -2.347", "H -5.011 -0.025 -0.553", "H 2.610 1.764 -0.523", "H 1.853 -0.453 2.057", "H -0.175 1.389 1.137", "H 0.500 2.562 0.119", "H -1.183 2.430 0.252", "H 3.539 0.067 -1.174", "H 1.215 -0.152 -1.290", "H 2.827 -0.096 0.240", "H 2.840 -1.628 1.791", "H -0.149 0.036 3.227", "H -0.315 -0.680 1.846"], "intermediate 2": ["O 3.139 0.370 -0.507", "Ge 1.641 0.366 -1.455", "O 1.056 -1.223 -1.920", "O 0.541 1.395 -0.546", "Ge -2.322 1.547 -2.144", "F 1.978 1.129 -3.006", "F -1.754 0.575 2.809", "N -1.917 -0.998 0.423", "O 2.231 -0.942 1.903", "O 0.511 -2.429 0.434", "O 0.470 1.272 2.134", "H 3.853 -0.133 -0.935", "H 0.847 -1.766 -1.111", "H -0.831 0.903 2.557", "H -3.575 0.566 -2.247", "H -2.065 1.649 -3.712", "H -3.173 2.887 -2.023", "H -1.849 -0.289 -0.331", "H -0.388 1.418 -0.969", "H -2.743 -1.584 0.261", "H -1.055 -1.590 0.435", "H -2.008 -0.506 1.329", "H 1.647 -0.203 2.175", "H 2.741 -0.555 1.164", "H 0.604 -3.381 0.588", "H 1.158 -1.973 1.039", "H 0.770 2.114 2.513", "H 0.496 1.381 1.143"], "saddle 3": ["O 2.916 0.419 -0.657", "Ge 1.392 0.030 -1.497", "O 1.177 -1.704 -1.754", "O 0.092 0.857 -0.683", "Ge -2.240 2.136 -2.243", "F 1.546 0.631 -3.150", "F -1.811 0.455 2.871", "N -1.638 -1.172 0.473", "O 2.263 -0.677 1.937", "O 0.761 -2.641 0.788", "O 0.249 1.336 1.923", "H 3.685 -0.023 -1.058", "H 1.040 -2.164 -0.884", "H -0.963 0.863 2.505", "H -2.261 2.076 -3.821", "H -2.563 3.669 -2.045", "H -3.673 1.538 -1.952", "H -1.171 -0.408 -0.054", "H -0.771 1.365 -1.333", "H -2.401 -1.577 -0.080", "H -0.910 -1.889 0.674", "H -2.001 -0.786 1.357", "H 1.595 0.013 2.129", "H 2.697 -0.337 1.128", "H 1.001 -3.528 1.094", "H 1.339 -2.003 1.287", "H 0.442 2.266 2.121", "H 0.206 1.253 0.925"], "the products' complex": ["O -2.685 -0.203 0.309", "Ge -1.992 1.439 0.032", "O -3.018 2.760 -0.615", "O -0.254 1.732 0.415", "Ge 3.239 0.781 -1.066", "F -2.444 1.901 1.740", "F -1.508 0.937 -1.738", "N 0.717 -0.555 1.864", "O 1.337 -2.312 -0.249", "O -0.208 -1.365 -2.303", "O -1.862 -1.537 2.571", "H -2.584 -0.760 -0.480", "H -0.651 -0.508 -2.114", "H 0.284 1.640 -0.389", "H 4.282 1.829 -1.493", "H 3.104 0.782 0.465", "H 1.882 1.127 -1.704", "H -2.981 2.762 -1.585", "H 0.474 0.357 1.427", "H 1.454 -0.430 2.563", "H -0.145 -0.942 2.302", "H 1.036 -1.210 1.111", "H 0.804 -1.957 -1.005", "H 2.258 -2.240 -0.541", "H 3.684 -0.613 -1.545", "H 0.323 -1.203 -3.097", "H -2.306 -1.145 3.338", "H -2.238 -1.065 1.788"], "saddle 4": ["O -2.467 0.569 1.578", "Ge -1.930 0.658 -0.093", "O -0.327 1.435 -0.034", "O -3.295 1.430 -0.908", "Ge -0.910 0.847 -3.305", "F -1.738 -1.066 -0.556", "F 1.182 -1.931 1.967", "N 1.626 0.755 1.886", "O 2.264 -0.415 -1.586", "O 0.748 -2.120 -0.351", "O -1.137 -1.210 3.102", "H -1.935 -0.066 2.133", "H 0.051 1.523 -0.930", "H -3.029 1.506 -1.851", "H -0.575 -0.536 -4.014", "H 0.625 1.218 -2.980", "H -0.974 1.728 -4.626", "H 0.957 -2.051 0.744", "H 1.443 1.207 2.788", "H 0.912 1.059 1.188", "H 2.562 1.021 1.563", "H 1.565 -0.284 1.991", "H 1.696 0.177 -2.122", "H 2.711 0.173 -0.956", "H -0.176 -1.811 -0.489", "H 1.345 -1.449 -0.833", "H -0.279 -1.511 2.718", "H -0.914 -0.856 3.976"], "intermediate 3": ["O 0.372 0.376 -1.216", "Ge -1.116 1.087 0.022", "O -0.793 -0.350 1.116", "O -2.225 0.699 -1.361", "Ge 0.021 3.213 0.377", "F -2.603 1.548 1.107", "F 0.411 -1.932 -2.218", "N 0.348 -2.780 0.256", "O 1.680 -0.155 2.351", "O 2.752 0.604 -0.035", "O -2.238 -1.899 -2.442", "H 1.283 0.472 -0.812", "H -1.478 -0.380 1.805", "H -3.131 0.942 -1.108", "H 1.167 3.387 -0.630", "H 0.564 3.200 1.815", "H -1.021 4.331 0.215", "H 0.340 -0.554 -1.634", "H -0.112 -1.951 0.692", "H 1.272 -2.923 0.674", "H -0.221 -3.618 0.405", "H 0.437 -2.567 -0.781", "H 1.656 0.545 3.021", "H 0.761 -0.203 1.996", "H 3.007 1.539 -0.010", "H 2.465 0.387 0.889", "H -1.258 -2.017 -2.432", "H -2.339 -1.001 -2.061"]}, "run_times": ["search by a learned potential (OrbMol-v2) plus a model of solvation (28 atoms): 864 s on 32 vCPUs (Intel Xeon).", "convergence of saddles, with the descents to their ends, by B3LYP-D4 in C-PCM water, in PySCF, 12 runs (28 atoms): 466 to 2,990 s each on 8 vCPUs (AMD EPYC, Intel Xeon).", "relaxation of the lowest candidates by B3LYP-D4 in C-PCM water, in PySCF, 7 runs (28 atoms): 204 to 812 s each on 8 vCPUs (AMD EPYC, Intel Xeon).", "vibrations by B3LYP-D4 in C-PCM water, in PySCF, 10 runs (28 atoms): 630 to 1,252 s each on 32 vCPUs (AMD EPYC, Intel Xeon).", "def2-TZVPD single points in PySCF, in four functionals in SMD water, and in ωB97M-V also in C-PCM and a vacuum, 13 runs (28 atoms): 563 to 1,027 s each on 8 vCPUs (AMD EPYC, Intel Xeon).", "search by a learned potential (OrbMol-v2) plus a model of solvation, 2 runs (11 to 17 atoms): 94 to 483 s each on 16 vCPUs (AMD EPYC).", "relaxation of the lowest candidates by B3LYP-D4 in C-PCM water, in PySCF, 5 runs (2 to 17 atoms): 12 to 150 s each on 4 vCPUs (AMD EPYC).", "vibrations by B3LYP-D4 in C-PCM water, in PySCF, 4 runs (2 to 11 atoms): 7 to 210 s each on 4 vCPUs (AMD EPYC).", "vibrations by B3LYP-D4 in C-PCM water, in PySCF (17 atoms): 161 s on 16 vCPUs (AMD EPYC).", "search by a learned potential (OrbMol-v2) plus a model of solvation, 3 runs (2 to 8 atoms): 11 to 182 s each on 4 vCPUs (AMD EPYC).", "def2-TZVPD single points in PySCF, in four functionals in SMD water, and in ωB97M-V also in C-PCM and a vacuum, 5 runs (2 to 17 atoms): 11 to 171 s each on 4 vCPUs (AMD EPYC)."]}